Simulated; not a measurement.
{"step": "Ni(tmeda)Cl2* + Si* → Ni(tmeda)Cl* + SiCl*", "abbreviations": {"tmeda": "tetramethylethylenediamine, C6H16N2"}, "face": "NiSi₂(111)", "about": "Part of a network of reactions for the thermal atomic layer deposition of NiSi2 on itself. The slab was cut from the crystal at rev-vdW-DF2's lattice (a = 5.437 Å), and is 10.9 Å thick, with its lowest 50% of atoms held and Si outermost. In rev-vdW-DF2 it had the lowest surface energy of 18 endings of 9 low-index faces that aren't polar, each in its smallest cell, at chemical potentials midway between those of the film's equilibria with its two neighbouring solids. In rev-vdW-DF2's tests of this slab with Cl, CO and an adatom, a finer k-mesh than the energies' moved an energy of adsorption by up to 0.02 eV (2.5%), a wider cell (where the site was the same) by 0.009 eV (1.1%), and more held layers by 0.01 eV (1.2%), where the percentages are of those energies' mean size.", "method": "Plane-wave PAW DFT in our DFT code. rev-vdW-DF2 made the structures and vibrations, from starts that learned potentials proposed, and r²SCAN+rVV10, optB88-vdW and RPBE are single points on those structures. optB88-vdW is close kin to rev-vdW-DF2, so their agreement shows little, and RPBE has no dispersion, so it binds large fragments too weakly. A star marks what is adsorbed. Each fragment is alone in its cell on a clean face, where a film that grows is crowded and rough. Energies are electronic, with no zero-point energy unless they say so. The slab is Ni48Si96, with its lowest 72 atoms held, in a cell of 1.54 nm² by 30 Å, with a dipole correction. Its k-mesh is 2×2 shifted for structures and 2×2 shifted for energies, which are extrapolated from a Gaussian smearing of 0.2 eV. Each energy had a search for lower electronic states. rev-vdW-DF2's also tested for a magnet, and the other methods have spin only where it found one. Wavenumbers are with the slab held still, so by the reduced mass the stretch of a bond to one of its atoms is too low, by up to about half where that atom is much the lighter. Reactants and products are each at their lowest found, and apart, from runs that aren't among those timed here. For a metal complex that any cycle doses, a whole silane, H2, O2, O3 and N2O, that is only among the forms in which it lands from the gas. Atoms count as bonded within 1.22 times the sum of their covalent radii plus 0.1 Å, and hollows of different stacking aren't told apart.", "search": "The learned potential PET-MAD began 18 scans and 40 guesses with the bonds half made, and refined the lowest, which it also tried at 24 other places. Another learned potential climbed from 32 copies of the lowest tops. DFT tried 2 of the lowest paths, and a lower one may exist. Moves between sites and conformers are taken to be faster than the step. One calculator jumped between all these structures, which is the likely cause of any warning on its trajectory's energy.", "known_errors": ["Against 15 barriers of small molecules on Ru, Rh, Ir and NiAl, derived from measurements (three are those of functionals that match molecular beams, one of them RPBE), the mean absolute error was 0.41 eV (46% of the mean size) in rev-vdW-DF2, 0.50 (55%) in r²SCAN+rVV10, 0.35 (39%) in optB88-vdW and 0.16 (18%) in RPBE. On average rev-vdW-DF2 put the 7 from the gas 0.56 eV (77%) too low, the 5 splittings on the surface 0.29 eV (31%) too low and the 3 recombinations 0.28 eV (22%) too high. In rev-vdW-DF2, 29 differences between them of over 0.2 eV (0.87 on average) were 58% off, and 86% had the right sign. So rev-vdW-DF2 missed our pass mark (0.2 eV and 25%, with differences under 50% off and 85% right in sign). RPBE met it. Trends between faces are barely tested. No measured case had a halogen, a precursor or a large ligand, or was on Mo or a silicide.", "In all 26 whole reactions that were checked against tabulated enthalpies (of metal halides, carbonyls and RuO₄), all four methods put the way from the gaseous precursor to the film too far uphill, by a mean 1.6 to 1.9 eV a molecule (47% to 57% of the mean size). Their spread doesn't show this error, and how it's shared among the steps is unknown.", "A random 162 steps were searched again on PET-MAD alone, about three times as hard and from another seed. In rev-vdW-DF2 its top was over 0.1 eV lower (about 14% of a typical barrier) in 24, and that much higher in 11. Only 10 of the lower ones were converged saddles that lead to the products, and those were at most 0.5 eV lower.", "As a test of the program alone, VASP made r²SCAN+rVV10 single points on the same structures for 1099 steps of smaller fragments without spin. Its barriers differed from our DFT code's by a mean 0.004 eV (0.6% of their mean size), and by at most 0.03."], "outcome": "The top is a saddle that was converged on DFT's forces, with a negative curvature along its mode. DFT relaxations from its two sides gave the structures before and after it. Those could stop at 0.05 eV/Å, so either may be a shelf and no true minimum.", "top_above_the_reactants_eV": {"rev-vdW-DF2": 0.72, "r²SCAN+rVV10": 0.69, "optB88-vdW": 0.73, "RPBE": 0.67, "range": "0.06 eV, 9% of their mean size (0.04 eV without RPBE)"}, "reaction_energy_eV": {"rev-vdW-DF2": -1.21, "r²SCAN+rVV10": -1.0, "optB88-vdW": -1.08, "RPBE": -0.86, "range": "0.35 eV, 34% of their mean size (0.21 eV without RPBE)", "signs": "agree"}, "rates": {"about": "By transition-state theory, at kT/h over the highest in free energy of the top and the two sides, with no tunnelling, diffusion or count of equivalent paths. Where two fragments meet, a constant is per site, and is to be multiplied by both coverages. The adsorbate's atoms vibrate harmonically on a rigid slab, with imaginary modes and those under 50 cm⁻¹ raised to that, which understates the entropy of what is loosely bound.", "°C": [200, 300, 400], "forward": {"rev-vdW-DF2_zero_point_change_to_the_top_eV": -0.02, "rev-vdW-DF2_prefactor_over_the_top_at_300_°C_per_s": "4.2e+12", "log10_rate_constant_per_s": {"rev-vdW-DF2": [5.1, 6.5, 7.4], "r²SCAN+rVV10": [5.4, 6.7, 7.6], "optB88-vdW": [5.0, 6.3, 7.3], "RPBE": [5.7, 6.9, 7.8], "range": [0.7, 0.6, 0.5], "range_without_RPBE": [0.4, 0.4, 0.3]}}, "backward": {"rev-vdW-DF2_zero_point_change_to_the_top_eV": -0.01, "rev-vdW-DF2_prefactor_over_the_top_at_300_°C_per_s": "4.3e+12", "log10_rate_constant_per_s": {"rev-vdW-DF2": [-7.8, -4.2, -1.7], "r²SCAN+rVV10": [-5.3, -2.1, 0.1], "optB88-vdW": [-6.5, -3.2, -0.8], "RPBE": [-3.5, -0.7, 1.3], "range": [4.3, 3.5, 3.0], "range_without_RPBE": [2.5, 2.1, 1.8]}}}, "in_rev-vdW-DF2": {"apart": {"Ni(tmeda)Cl2*": "Cl to 1 Si (×2)", "Si*": "Si to 1 Ni and 3 Si", "Ni(tmeda)Cl*": "Ni to 1 Ni and 2 Si; N to 1 Si; Cl to 1 Si", "SiCl*": "Si to 1 Ni and 2 Si"}, "along_the_path": {"before": {"eV_against_the_top_on_the_structures_mesh": -0.22, "parting_Ni1–Cl26_Å": 2.21, "forming_Cl26–Si28_Å": 2.83, "bonded": "Cl to 1 Si; Si to 1 Ni and 3 Si"}, "top": {"eV_against_the_top_on_the_structures_mesh": 0.0, "parting_Ni1–Cl26_Å": 2.39, "forming_Cl26–Si28_Å": 2.28, "bonded": "Cl to 1 Si; Si to 1 Ni and 3 Si"}, "after": {"eV_against_the_top_on_the_structures_mesh": -1.87, "parting_Ni1–Cl26_Å": 3.78, "forming_Cl26–Si28_Å": 2.19, "bonded": "Ni to 1 Si; Cl to 1 Si; Si to 1 Ni and 3 Si"}}, "at_the_top": {"bonds_to_the_slab_Å": {"Cl27–Si(s)": [2.29], "Si28–Si(s)": [2.42, 2.46, 2.47], "Si28–Ni(s)": [2.44]}, "own_bonds_Å": {"Ni1–N6": 2.09, "C2–N6": 1.48, "N6–C7": 1.48, "N6–C11": 1.48, "C11–C14": 1.51, "Ni1–N17": 2.14, "C14–N17": 1.49, "N17–C18": 1.48, "N17–C22": 1.48, "Ni1–Cl26": 2.39, "Ni1–Cl27": 2.37, "Cl26–Si28": 2.28}, "bader_charge_e": -0.1, "bader_charges_e": {"Ni1": 0.63, "C2": 0.3, "N6": -0.94, "C7": 0.29, "C11": 0.31, "C14": 0.31, "N17": -0.93, "C18": 0.29, "C22": 0.3, "Cl26": -0.67, "Cl27": -0.67, "Si28": 0.43}, "work_function_eV": {"clean": 4.74, "with_it": 3.4}, "d_band_centre_of_the_bonded_atoms_when_clean_eV": -2.66, "moment_of_the_cell_μB": 1.08, "largest_move_of_a_slab_atom_Å": 0.36, "wavenumbers_cm-1": "41i 36 38 47 66 74 80 92 119 123 142 149 168 188 197 207 216 223 225 241 245 276 288 291 300 350 365 398 428 446 464 478 579 761 788 922 939 983 996 1002 1027 1045 1077 1078 1105 1142 1165 1193 1223 1227 1262 1270 1333 1364 1383 1386 1409 1414 1420 1423 1428 1433 1441 1442 1445 1447 1455 1468 2885 2886 2890 2891 2898 2922 2967 2990 2994 2998 3001 3020 3037 3044 3050 3063", "structure_Å": "Ni1 0.00 0.00 3.22; C2 -1.76 1.06 5.35; H3 -0.98 0.61 5.97; H4 -2.73 1.03 5.89; H5 -1.49 2.10 5.17; N6 -1.89 0.36 4.05; C7 -2.82 1.14 3.21; H8 -2.39 2.13 3.00; H9 -2.99 0.62 2.26; H10 -3.79 1.26 3.72; C11 -2.43 -1.00 4.24; H12 -3.38 -0.97 4.80; H13 -2.65 -1.41 3.24; C14 -1.42 -1.87 4.96; H15 -1.81 -2.89 5.10; H16 -1.22 -1.46 5.96; N17 -0.14 -1.90 4.20; C18 -0.17 -3.03 3.25; H19 0.72 -3.00 2.61; H20 -0.21 -3.99 3.79; H21 -1.06 -2.95 2.60; C22 1.00 -2.08 5.12; H23 1.92 -2.14 4.54; H24 0.88 -3.01 5.71; H25 1.06 -1.22 5.80; Cl26 0.70 2.26 3.56; Cl27 2.07 -0.66 2.28; Si28 0.21 2.52 1.35; Si(s) 2.31 -1.24 0.08; Ni(s) 0.13 2.50 -1.09; Si(s) -0.91 4.35 0.14; Si(s) -0.90 0.66 0.16; Si(s) 2.26 2.53 0.07"}}, "notes": ["Ni(tmeda)Cl2* is taken as it lands from the gas, with no full bond from its Ni to the slab. A form with one may be much lower, and may be the one in which it lands on another face.", "Whatever has over nine atoms other than H is in a wider cell than the rest. Each energy is taken against its own cell's clean slab.", "Past the top further bonds part, to give Ni(tmeda)(SiCl)* + Cl*, so the path doesn't end at the equation's products, and any backward rate follows only from detailed balance."], "run_times": ["a search for a fragment's poses with the learned potential PET-MAD (171 atoms): 3,891 s on 16 vCPUs (Intel Xeon).", "a search for a step's saddles with the learned potential PET-MAD (172 atoms): 3,729 s on 16 vCPUs (Intel Xeon).", "rev-vdW-DF2 search for a saddle and its ends in our DFT code, with the learned potential PET-MAD choosing the steps (172 atoms): 15,477 s on 16 vCPUs (Intel Xeon).", "rev-vdW-DF2 relaxation of a slab in our DFT code (144 atoms): 56 s on 16 vCPUs (AMD EPYC).", "rev-vdW-DF2 single point on a slab in our DFT code, with a search for lower electronic states, 3 runs (144 to 172 atoms): 43 to 1,160 s each on 16 vCPUs (AMD EPYC, Intel Xeon).", "r²SCAN+rVV10 single point on a slab in our DFT code, with a search for lower electronic states, 2 runs (144 to 172 atoms): 229 to 437 s each on 16 vCPUs (AMD EPYC).", "optB88-vdW single point on a slab in our DFT code, with a search for lower electronic states, 2 runs (144 to 172 atoms): 49 to 968 s each on 16 vCPUs (AMD EPYC, Intel Xeon).", "RPBE single point on a slab in our DFT code, with a search for lower electronic states, 2 runs (144 to 172 atoms): 35 to 288 s each on 16 vCPUs (AMD EPYC).", "searches for saddles and their ends with a learned potential, and not DFT (172 atoms): 28 s on one shared H100.", "rev-vdW-DF2 force constants of an adsorbate by finite differences in our DFT code, 5 runs (172 atoms): 1,647 to 6,187 s each on 16 vCPUs (AMD EPYC, Intel Xeon)."]}